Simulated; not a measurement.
{"formula": "Sc2VB6", "space_group": "P6/mmm", "property": "orbital make-up of the electronic states", "method": {"name": "r²SCAN, with Löwdin's projections of the states", "program": "our DFT code", "known_error": "In our tests on 61 crystals, our DFT code and VASP agreed within 0.05 eV on a centre and 1 point on a share nine times in ten, but another choice of orbitals often changes a share by 10 to 60% of itself, and typically moves a centre by 0.1 eV, or by 0.3 for an early metal's d and 0.7 for a metal's p."}, "notes": ["Our DFT code projects the states on free atoms' orbitals, made orthogonal by Löwdin's method, and our own script averages over energy, so counts and shares are approximate.", "A shell's centre is the mean energy of the middle 80% of its filled states, over all its element's atoms, and its marks are the means around their 10% and 90% points. Its count includes its share of the bonds, so a formally empty shell has one too.", "Energies are from the Fermi level, and states are counted down to −17 eV. A shell may have gaps between its marks, so its centre is a mean and needn't be a level. Weight in a distant band can pull a mark far out, and the centre too.", "Densities of states are of both spins, and are converged to about 5%, except beside narrow peaks and in dips. Those at the Fermi level are averaged over about 0.1 eV, so beside a steep edge they take in its tail.", "The rest of the states lies in shells that aren't named, such as most elements' outer s, or in no orbital, as between the atoms. Most metals' empty p shells aren't projected on, so their neighbours' counts and shares take in part of that weight.", "The d shell of Sc is wide enough to take in part of the neighbours' states, so its weight in the filled states and at the Fermi level can be too high."], "caution": "The crystal's structure or ground state is in some doubt; see the notes after the results.", "structure": {"cell": {"a": 5.326, "c": 3.382}, "sites": [["Sc", "2c", "1/3", "2/3", 0], ["V", "1a", 0, 0, 0], ["B", "6k", 0.3268, 0, 0.5]], "relaxed_in": "r²SCAN", "starting_structure": "a calculated one from the Alexandria database"}, "values": {"filled_shells": {"Sc 3d": {"electrons_per_atom": 1.9, "centre_eV": -3.01, "lower_mark_eV": -8.5, "upper_mark_eV": -0.4}, "V 3d": {"electrons_per_atom": 3.7, "centre_eV": -2.1, "lower_mark_eV": -5.8, "upper_mark_eV": -0.5}, "B 2p": {"electrons_per_atom": 2.6, "centre_eV": -4.19, "lower_mark_eV": -8.9, "upper_mark_eV": -1.7}}, "states_at_the_fermi_level_per_eV_per_atom": 0.17, "mean_states_per_eV_per_atom_in_ranges_from_the_fermi_level": {"−1.5 to 0 eV": 0.29, "−0.3 to 0 eV": 0.24, "0 to 0.3 eV": 0.13, "0 to 1.5 eV": 0.23}, "shares_at_the_fermi_level_percent": {"Sc 3d": 44, "V 3d": 27, "B 2p": 26, "the rest": 2}, "states_at_the_fermi_level_per_eV_per_atom_of_its_element": {"Sc 3d": 0.33, "V 3d": 0.41, "B 2p": 0.066}}, "ground_state": {"method": "r²SCAN", "program": "our DFT code", "energy_above_hull_meV_per_atom": 12, "magnetic_order": "antiferromagnetic"}, "notes_on_the_results": {"notes": ["Within 1.5 eV of the Fermi level the density of states, per eV and atom and averaged over about 0.1 eV, is highest (0.45) at the upper end of that range. Within 1.5 eV of the Fermi level it is lowest (0.11) at +0.40 eV.", "The remaining notes are on the crystal's structure and ground state.", "Only some starts reach its moments, and DFT often gives such a metal moments that the real one lacks, so this one's may not be real."]}, "run_times": {"this_property": ["Our DFT code, r²SCAN single point with density of states (18 atoms, 384 k-points, 1,960-point k-mesh for the density of states, spin-polarised): 22 s on 16 vCPUs (AMD EPYC)."]}}